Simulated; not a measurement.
{"formula": "Cr2SiO4", "space_group": "Fddd", "property": "surface energy and band edges", "of": {"face": "(1 1 1)", "termination": "Cr, with O at 0.72 Å beneath it as cut"}, "method": {"name": "r²SCAN+U (U = 1 eV on Cr) on a slab, with HSE06 for the band edges that are marked so", "program": "dft", "known_error": "Magnets with a gap are untested, and on ten faces of other crystals ionisation energies were on average 0.8 eV too low in r²SCAN and 0.4 eV off in HSE06, and up to 1.7 and 1.1 too low. No slab in those tests had a U."}, "notes": ["The slab was started in the crystal's magnetic order, and no other was tried at the face.", "The band edges are the crystal's own, and leave out the face's states in the gap.", "The moments are sizes, for each element's outermost atoms, however deep those lie. Each is within a sphere whose radius is about 0.4 of its atom's shortest bond, so a change in that bond at the face changes the value by that alone.", "The cut parts a slightly buckled plane of atoms, and a face that ends in the whole plane can have very different values.", "The cut breaks 17.5 Cr–O (2.00 to 2.10 Å) bonds per nm², for the two new faces together.", "The slab is bare and stoichiometric. A learned potential (PET-OMat) chose its cut and starting positions, from which r²SCAN+U relaxed it, with its middle held. A reconstruction may have been missed.", "The remaining notes are on the crystal's structure and ground state.", "In our tests on oxides, the gap in r²SCAN with a U missed measured ones by 0.5 eV on average, and was about as often too wide as too narrow.", "r²SCAN+U can choose the wrong magnetic order, or give one to a crystal that really has none."], "caution": "Some of these results are doubtful; see the notes after them.", "structure": {"origin_choice": 2, "cell": {"a": 5.686, "b": 9.687, "c": 11.179}, "sites": [["Cr", "16f", 0.125, 0.4827, 0.125], ["Si", "8a", 0.125, 0.125, 0.125], ["O", "32h", 0.0434, 0.2706, 0.4509]], "relaxed_in": "r²SCAN+U (U = 1 eV on Cr)", "starting_structure": "a measured one from the Crystallography Open Database", "slab": {"atoms": 70, "thickness_A": 22.5, "surface_cell": {"a": 5.62, "b": 6.27, "gamma": 103.3}}}, "values": {"surface_energy_J_per_m2": 0.77, "ionisation_energy_eV": 4.93, "electron_affinity_eV": 2.23, "ionisation_energy_hse06_eV": 5.59, "electron_affinity_hse06_eV": 1.65, "gap_at_face_eV": 1.88, "filled_surface_states_above_valence_top_eV": 0.56, "empty_surface_states_below_conduction_bottom_eV": 0.26, "tensile_surface_stress_averaged_over_directions_N_per_m": -0.5, "outer_atoms_move_out_from_slab_middle_A": {"Cr": -0.72}, "moment_within_spheres_of_topmost_atoms_μB": {"Cr": 2.96}, "their_moment_within_spheres_in_the_crystal_μB": {"Cr": 2.99}}, "ground_state": {"method": "r²SCAN+U", "program": "dft", "energy_above_hull_meV_per_atom": 90, "magnetic_order": "antiferromagnetic"}, "notes_on_the_results": {"notes": ["Relaxing moves Cr atoms by up to 1.1 Å, so the values are of a face that has rearranged, and may no longer end as it was cut.", "In HSE06 the crystal and the slab may have their open shells in different states, so its band edges are less sure.", "In the slab's middle, the orbitals that have a U started from the crystal's own filling. Near its faces they went on from a thinner slab's, which had started from that too. The free atoms were slightly shaken. Some or all of the outer Cr ions ended in another filling than the crystal's. The outer ions' other fillings weren't searched, and one may lie lower.", "The remaining notes are on the crystal's structure and ground state.", "The lowest calculated mixture of competing phases rests on the fitted energy of Cr, with which that metal's compounds are usually off by 0.1 eV for each of its atoms, and seldom by over 0.3. Alloys and other metal-rich compounds of Cr are left out in r²SCAN+U, and one of them might lower the mixture."]}, "run_times": {"this_property": ["The learned potential PET-OMat, first guess at the structure, which DFT may not use (14 atoms): 14 s on 4 vCPUs (AMD EPYC).", "The learned potential PET-OMat, screening and relaxations of candidate slabs, 4 runs: from 55 s (at most 96 atoms, 1 face) to 5.0 min (at most 96 atoms, 12 faces) on 16 vCPUs (Intel Xeon), summing to 12 min.", "r²SCAN+U relaxation in a fixed cell, 9 runs (spin-polarised): from 17 s (14 atoms, 80 k-points, 5 steps) to 1.8 min (70 atoms, 9 k-points, cell with vacuum, 6 steps) on 16 vCPUs (AMD EPYC), summing to 8.1 min.", "r²SCAN+U single point, 3 runs (14 atoms, spin-polarised): from 19 s (80 k-points) to 29 s (96 k-points) on 4 vCPUs (AMD EPYC), summing to 68 s.", "r²SCAN+U single point, 9 runs (spin-polarised, cell with vacuum): from 13 s (28 atoms, 9 k-points) to 2.6 min (70 atoms, 16 k-points) on 16 vCPUs, summing to 7.3 min.", "r²SCAN+U single point with band energies, 3 runs (16 k-points, spin-polarised, cell with vacuum): from 97 s (42 atoms, bands at 38 k-points) to 2.9 min (70 atoms, bands at 29 k-points) on 16 vCPUs (AMD EPYC), summing to 7.3 min.", "r²SCAN+U single point with band energies (14 atoms, 45 k-points, bands at 1 k-point, spin-polarised): 11 s on 4 vCPUs (AMD EPYC).", "HSE06 single point with band energies (14 atoms, 45 k-points, bands at 2 k-points, spin-polarised): 26 s on 16 vCPUs (AMD EPYC).", "HSE06 single point, 3 runs (spin-polarised, cell with vacuum): from 12 min (28 atoms, 9 k-points) to 29 min (42 atoms, 6 k-points) on 16 vCPUs (AMD EPYC), summing to 63 min.", "Together these used 26 vCPU-hours.", "These runs were for 3 cuts of its faces together."]}}